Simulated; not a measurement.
{"formula": "Ag2HgSnTe2S2", "space_group": "C2", "property": "orbital make-up of the electronic states", "method": {"name": "r²SCAN+rVV10, with Löwdin's projections of the states", "program": "our DFT code", "known_error": "In our tests on 61 crystals, our DFT code and VASP agreed within 0.05 eV on a centre and 1 point on a share nine times in ten, but another choice of orbitals often changes a share by 10 to 60% of itself, and typically moves a centre by 0.1 eV, or by 0.3 for an early metal's d and 0.7 for a metal's p."}, "notes": ["Our DFT code projects the states on free atoms' orbitals, made orthogonal by Löwdin's method, and our own script averages over energy, so counts and shares are approximate.", "A shell's centre is the mean energy of the middle 80% of its filled states, over all its element's atoms, and its marks are the means around their 10% and 90% points. Its count includes its share of the bonds, so a formally empty shell has one too.", "Energies are from the valence-band top, and states are counted down to −12 eV, or −17 for Hg 5d, Sn 5s, Sn 5p, Te 5s, Te 5p and S 3p. A shell may have gaps between its marks, so its centre is a mean and needn't be a level. Weight in a distant band can pull a mark far out, and the centre too.", "The shares of the highest filled and the lowest empty state are means over any states that are degenerate with them. Those within 0.3 eV can differ, since a flatter band nearby can outweigh that state.", "The rest of the states lies in shells that aren't named, such as most elements' outer s, or in no orbital, as between the atoms. Most metals' empty p shells aren't projected on, so their neighbours' counts and shares take in part of that weight.", "These states are calculated without spin–orbit coupling, which would split Hg 5d, Sn 5p and Te 5p, and could mix or swap the make-up of the band edges.", "The remaining notes are on the crystal's structure and ground state.", "The ground state's two gaps alone don't show whether spin–orbit coupling has inverted the bands.", "r²SCAN+rVV10 puts Cu's and Ag's filled d levels too high, so such a compound's gap is typically 0.6 to 1.1 eV too narrow, and can close."], "caution": "Some of these results are doubtful; see the notes after them.", "values": {"filled_shells": {"Ag 4d": {"electrons_per_atom": 9.8, "centre_eV": -3.64, "lower_mark_eV": -4.7, "upper_mark_eV": -1.8}, "Hg 5d": {"electrons_per_atom": 10.0, "centre_eV": -6.97, "lower_mark_eV": -7.3, "upper_mark_eV": -6.0}, "Sn 5s": {"electrons_per_atom": 1.3, "centre_eV": -8.46, "lower_mark_eV": -13.7, "upper_mark_eV": -4.7}, "Sn 5p": {"electrons_per_atom": 2.1, "centre_eV": null, "lower_mark_eV": null, "upper_mark_eV": -1.9}, "Te 5s": {"electrons_per_atom": 1.8, "centre_eV": -11.28, "lower_mark_eV": -11.7, "upper_mark_eV": -6.6}, "Te 5p": {"electrons_per_atom": 4.6, "centre_eV": -2.57, "lower_mark_eV": -5.4, "upper_mark_eV": -0.5}, "S 3p": {"electrons_per_atom": 4.8, "centre_eV": -3.3, "lower_mark_eV": -6.2, "upper_mark_eV": -1.0}}, "shares_within_0.3_eV_of_the_valence_band_top_percent": {"Te 5p": 49, "S 3p": 26, "Ag 4d": 19, "Hg 5d": 1, "Sn 5p": 1, "the rest": 3}, "shares_within_0.3_eV_of_the_conduction_band_bottom_percent": {"Te 5p": 29, "S 3p": 12, "Sn 5s": 11, "Te 5s": 6, "Ag 4d": 6, "Hg 5d": 1, "the rest": 34}, "shares_of_the_highest_filled_state_percent": {"Te 5p": 50, "S 3p": 26, "Ag 4d": 18, "Hg 5d": 2, "Sn 5s": 1, "the rest": 3}, "shares_of_the_lowest_empty_state_percent": {"Te 5p": 30, "Sn 5s": 11, "S 3p": 7, "Ag 4d": 7, "Te 5s": 7, "the rest": 37}}, "structure": {"cell": {"a": 13.691, "b": 6.03, "c": 6.036, "beta": 115.1}, "sites": [["Ag", "4c", 0.2473, 0, 0.3168], ["Hg", "2a", 0, 0.5436, 0], ["Sn", "2b", 0, 0.057, 0.5], ["Te", "4c", 0.1405, 0.7846, 0.8672], ["S", "4c", 0.1143, 0.2678, 0.3591]], "relaxed_in": "r²SCAN+rVV10", "starting_structure": "a calculated one from the Open Quantum Materials Database"}, "ground_state": {"method": "r²SCAN+rVV10", "program": "our DFT code", "energy_above_hull_meV_per_atom": 59, "magnetic_order": "none"}, "notes_on_the_results": {"notes": ["Part of Sn 5p lies far down, among the s bands, which pull its lower mark down to −12.6 eV, and can pull its centre too, which comes out at −5.30 eV, so neither is given as a value.", "At the conduction-band bottom the band is so light that few k-points lie near it, so the shares within 0.3 eV of it may be off by 10 points."]}, "run_times": {"this_property": ["Our DFT code, r²SCAN+rVV10 single point with density of states (8 atoms, 6×6×6 k-mesh, 10×10×10 k-mesh for the density of states): 65 s on 16 vCPUs (Intel Xeon)."]}}